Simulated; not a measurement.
{"formula": "HgSb4Se7", "space_group": "P-3m1", "property": "band gap", "method": {"name": "HSE06, without phonons or spin–orbit coupling, but for the values that name the coupling", "program": "dft", "known_error": "In our tests on 27 semiconductors to which it gave under 1 eV, HSE06 missed the measured gap by 0.2 eV on average."}, "notes": ["The change that spin–orbit coupling makes to the gap is from HSE06 made self-consistent with it.", "In our tests on 16 gaps under 4 eV, HSE06 with the coupling was 0.2 eV narrower than measured on average, and it can be 1 eV narrower in an ionic crystal.", "The remaining notes are on the crystal's structure and ground state.", "The ground state's two gaps alone don't show whether spin–orbit coupling has inverted the bands."], "caution": "Some of these results are doubtful; see the notes after them.", "structure": {"cell": {"a": 4.057, "c": 22.287}, "sites": [["Hg", "1a", 0, 0, 0], ["Sb", "2d", "1/3", "2/3", 0.1551], ["Sb", "2d", "1/3", "2/3", 0.4163], ["Se", "1b", 0, 0, 0.5], ["Se", "2c", 0, 0, 0.2229], ["Se", "2d", "1/3", "2/3", 0.6525], ["Se", "2d", "1/3", "2/3", 0.9277]], "relaxed_in": "r²SCAN+rVV10", "starting_structure": "a calculated one, made by putting other elements into a structure from the Materials Project or the Crystallography Open Database and relaxing it with the learned potential PET-OMat"}, "values": {"band_gap_eV": 0.33, "gap_type": "direct", "valence_top_at": "Γ", "conduction_bottom_at": "Γ", "least_direct_gap_eV": 0.33, "band_gap_with_spin_orbit_eV": 0.24, "least_direct_gap_with_spin_orbit_eV": 0.24}, "ground_state": {"method": "r²SCAN+rVV10", "program": "dft", "energy_above_hull_meV_per_atom": 29, "band_gap_eV": 0.15, "band_gap_with_spin_orbit_eV": 0.07, "magnetic_order": "none"}, "notes_on_the_results": {"notes": ["In so narrow a gap the coupling may have inverted the bands, which this calculation doesn't check."]}, "run_times": {"this_property": ["HSE06 single point with band energies, 6 runs (12 atoms): from 36 s (36 k-points, bands at 3 k-points) to 60 s (98 k-points, bands at 7 k-points) on 16 vCPUs, summing to 4.8 min.", "HSE06+SOC single point (12 atoms, 36 k-points): 1.9 min on 32 vCPUs (Intel Xeon).", "HSE06+SOC single point with band energies, 2 runs (12 atoms, 36 k-points, bands at 3 k-points): 4.4 to 4.6 min each on 32 vCPUs (Intel Xeon).", "Together these used 7.1 vCPU-hours."]}}